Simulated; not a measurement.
{"formula": "Mg3ZnIn2", "space_group": "P4/mmm", "property": "plasma frequency and Fermi velocity", "method": {"name": "r²SCAN", "program": "The DFT code and BoltzTraP2 26.3.1", "known_error": "In our tests on 28 metals, its plasma frequencies missed the measured ones by 13% in the median and were mostly too high, most of all in the magnets Fe and FeSn, at 1.7 and 2.6 times the measured."}, "notes": ["BoltzTraP2 interpolated the bands from 2541 irreducible k-points. The sums over the Fermi surface are at 300 K, without spin–orbit coupling. The plasma frequency is Drude's, unscreened. All electrons are taken to have one mean free path λ, which isn't calculated. Correlations that make electrons heavier are left out."], "structure": {"cell": {"a": 3.157, "c": 12.618}, "sites": [["Mg", "1a", 0, 0, 0], ["Mg", "2g", 0, 0, 0.3596], ["Zn", "1d", 0.5, 0.5, 0.5], ["In", "2h", 0.5, 0.5, 0.1778]], "relaxed_in": "r²SCAN", "starting_structure": "a calculated one from the Alexandria database"}, "values": {"plasma_frequency_eV": 8.92, "rms_fermi_velocity_1e5_m_per_s": 13.4, "resistivity_times_mean_free_path_1e-16_ohm_m2": 8.74, "lowest_plasma_frequency_eV": 8.66, "highest_plasma_frequency_eV": 9.05, "resistivity_times_mean_free_path_along_best_axis_1e-16_ohm_m2": 8.69, "resistivity_times_mean_free_path_along_worst_axis_1e-16_ohm_m2": 8.83}, "ground_state": {"method": "r²SCAN", "program": "dft", "energy_above_hull_meV_per_atom": 37, "magnetic_order": "none"}, "notes_on_the_results": {"notes": ["The plasma frequency is 9.05 eV in the ab plane and 8.66 along c, with a root mean square of 8.92. On their own k-mesh, these sums have 0.35 states per eV and atom at the Fermi level.", "The resistivity times λ is 8.69 × 10⁻¹⁶ Ω m² in the ab plane and 8.83 along c, with a harmonic mean of 8.74."]}, "run_times": {"this_property": ["r²SCAN single point with band energies, 2 runs (6 atoms, 324 k-points): 10 s (bands at 77 k-points) and 11 s (bands at 180 k-points) on 4 vCPUs (AMD EPYC).", "r²SCAN single point with band energies, 8 runs (6 atoms, 324 k-points): from 7 s (bands at 320 k-points) to 12 s (bands at 1,270 k-points) on 16 vCPUs (AMD EPYC), summing to 76 s.", "BoltzTraP2, band interpolation and Boltzmann transport, 5 runs (6 atoms, 6 bands): from 8 s (77 irreducible k-points) to 50 s (2,541 irreducible k-points) on 4 vCPUs (AMD EPYC), summing to 92 s.", "Together these used 28 vCPU-minutes."]}}